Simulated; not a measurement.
{"formula": "TiV5Mo2", "space_group": "I4/mmm", "property": "magnetic moments under pressure", "method": {"name": "r²SCAN, from cells of slightly less and more volume with the shape and atoms relaxed, at 0 K", "program": "dft", "known_error": "In our tests of r²SCAN on three strongly magnetic metals, the net moment's fall with pressure was within 12% of the measured one in two of them, but three times too small in YFe₂, and in 29 crystals whose d ln m/d ln V was 1 or more, another meta-GGA found no magnetic order in half, and typically differed by a factor of two in the rest."}, "notes": ["The remaining notes are on the crystal's structure and ground state.", "r²SCAN can give a metal moments that are too large, or that the real one lacks, and can choose the wrong order."], "values": {"log_moment_slope_with_log_volume": 4.44, "hydrostatic_bulk_modulus_GPa": 188}, "structure": {"cell": {"a": 6.106, "c": 6.126}, "sites": [["Ti", "2a", 0, 0, 0], ["V", "2b", 0, 0, 0.5], ["V", "8f", 0.25, 0.25, 0.25], ["Mo", "4c", 0, 0.5, 0]], "relaxed_in": "r²SCAN", "starting_structure": "a calculated one from the Alexandria database"}, "ground_state": {"method": "r²SCAN", "program": "dft", "energy_above_hull_meV_per_atom": 45, "magnetic_order": "ferromagnetic"}, "notes_on_the_results": {"notes": ["With 2% less and more volume (steps of 0.02 in ln V), and the shape and atoms relaxed, in the same magnetic order, the pressure changes by +3.92 and −3.61 GPa, which is a bulk modulus of 188 GPa. Each 1% of volume changes a by 0.32% and c by 0.35%.", "The integral of the spin density's size, which is 0.51 μB per atom, changes by −8.30% when squeezed and by +9.44% when stretched, so d ln m/d ln V is 4.44. The net moment changes by −0.146 and +0.147 μB per formula unit."]}, "run_times": {"this_property": ["r²SCAN relaxation in a fixed cell, 5 runs (8 atoms, 768 k-points, spin-polarised, 1 step): 8 to 21 s each on 16 vCPUs, summing to 66 s."]}}